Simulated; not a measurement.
{"formula": "RbCuBr2F", "space_group": "P2_1/m", "property": "electric field gradients and quadrupole couplings", "method": {"name": "r²SCAN+U+rVV10 (U = 3 eV on Cu)", "program": "dft", "known_error": "In our tests on 74 crystals, none a known magnet or with a U, 83 quadrupole couplings lay typically 10% from the measured ones, but small ones can be far off, and in four salts with nearly degenerate d orbitals Fe's Mössbauer splittings were mostly 1.6 to 3 times too large."}, "notes": ["The gradients are for atoms at rest. Vzz is the tensor's principal value of largest size. A coupling is the size of eQVzz/h, for the isotope's tabulated quadrupole moment Q (Stone, IAEA, INDC(NDS)-0833, 2021). A site's number counts its element's sites in the structure's order.", "The gradients are those of the magnetic state, whose order, uneven filling of the orbitals or slight distortion can give a site a gradient or an asymmetry that the structure's symmetry forbids. Where it makes a site's atoms differ, the largest is given. An NQR line leaves out the hyperfine field of that order, which would split it.", "The remaining notes are on the crystal's structure and ground state.", "In our tests on five chlorides and bromides, the gap in r²SCAN with a U was up to 1.5 eV too narrow. We have tested no fluoride, whose gap may be several eV too narrow.", "r²SCAN+U+rVV10 can choose the wrong magnetic order, or give one to a crystal that really has none."], "caution": "Some of these results are doubtful; see the notes after them.", "structure": {"cell": {"a": 7.301, "b": 4.262, "c": 8.212, "beta": 107.03}, "sites": [["Rb", "2e", 0.1109, 0.25, 0.3178], ["Cu", "2e", 0.3767, 0.25, 0.79], ["Br", "2e", 0.6012, 0.25, 0.3715], ["Br", "2e", 0.7005, 0.25, 0.956], ["F", "2e", 0.1152, 0.25, 0.6913]], "relaxed_in": "r²SCAN+U+rVV10 (U = 3 eV on Cu)", "starting_structure": "a calculated one from the Alexandria database"}, "values": {"sites": {"Rb": {"Vzz_1e21_V_per_m2": 3.43, "asymmetry": 0.08, "isotope": "87Rb", "quadrupole_coupling_size_MHz": 11.1, "highest_NQR_line_MHz": 5.54}, "Cu": {"Vzz_1e21_V_per_m2": 12.7, "asymmetry": 0.52, "Vzz_axis": "towards a neighbouring F", "isotope": "63Cu", "quadrupole_coupling_size_MHz": 67.4, "highest_NQR_line_MHz": 35.1}, "Br1": {"Vzz_1e21_V_per_m2": -21.5, "asymmetry": 0.85, "isotope": "79Br", "quadrupole_coupling_size_MHz": 160, "highest_NQR_line_MHz": 89.4}, "Br2": {"Vzz_1e21_V_per_m2": 25.1, "asymmetry": 0.02, "isotope": "79Br", "quadrupole_coupling_size_MHz": 188, "highest_NQR_line_MHz": 93.8}, "F": {"Vzz_1e21_V_per_m2": 11.4, "asymmetry": 0.18}}}, "ground_state": {"method": "r²SCAN+U+rVV10", "program": "dft", "energy_above_hull_meV_per_atom": 49, "magnetic_order": "antiferromagnetic"}, "notes_on_the_results": {"notes": ["By Löwdin's projections, Cu's d orbitals hold 9.37 electrons, and dxy + dx²−y² − (dxz + dyz)/2 − dz² is +0.57, with z along the axis of Vzz. These counts move charge from anions to cations, so they compare only between sites with like neighbours, and to about 0.03 electron. A positive imbalance makes Vzz more positive, but uneven p orbitals, which aren't counted, often outweigh it.", "Where the asymmetry is near 1, Vzz's sign and axis say little.", "The remaining notes are on the crystal's structure and ground state.", "The crystal's relaxation moved far from the starting structure.", "The electrons with a U may settle in several states, and this is the lowest that a search found in this cell."]}, "run_times": {"this_property": ["r²SCAN+U+rVV10 single point with electric field gradients (20 atoms, 80 k-points, spin-polarised): 25 s on 16 vCPUs (AMD EPYC).", "r²SCAN+U+rVV10 single point (20 atoms, 80 k-points, spin-polarised): 72 s on 16 vCPUs (Intel Xeon).", "Together these used 26 vCPU-minutes."]}}